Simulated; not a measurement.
{"formula": "TaNiPd6", "space_group": "I4/mmm", "property": "electric field gradients and quadrupole couplings", "method": {"name": "r²SCAN", "program": "our DFT code", "known_error": "In our tests on 74 crystals, 83 quadrupole couplings of various elements lay typically 10% from the measured ones, and within 25% four times in five, though small ones can be far off."}, "notes": ["The gradients are for atoms at rest. Vzz is the tensor's principal value of largest size. A coupling is the size of eQVzz/h, for the isotope's tabulated quadrupole moment Q (Stone, IAEA, INDC(NDS)-0833, 2021). A site's number counts its element's sites in the structure's order.", "Spin–orbit coupling is left out, which can move the gradients at and beside Ta. In our tests it moved some heavy elements' by next to nothing, and Bi's in Bi₂Se₃ by over half.", "The gradient at Ni is less sure than the known error says. In our repeats of gradients over 0.3 × 10²¹ V/m² that passed our other checks, our DFT code's and VASP's sizes differed by over a quarter at 17 of 48 sites of Ni and 12 of 44 of Ir, against 4% of all others."], "caution": "Some of these results are doubtful; see the notes after them.", "structure": {"cell": {"a": 3.89, "c": 15.414}, "sites": [["Ta", "2a", 0, 0, 0], ["Ni", "2b", 0, 0, 0.5], ["Pd", "4e", 0, 0, 0.2522], ["Pd", "8g", 0, 0.5, 0.1175]], "relaxed_in": "r²SCAN", "starting_structure": "a calculated one from the Alexandria database"}, "values": {"sites": {"Ta": {"Vzz_1e21_V_per_m2": -4.09, "asymmetry": 0.0, "isotope": "181Ta", "quadrupole_coupling_size_MHz": 313, "highest_NQR_line_MHz": 67.2}, "Ni": {"Vzz_1e21_V_per_m2": -4.79, "asymmetry": 0.0, "Vzz_axis": "along c", "isotope": "61Ni", "quadrupole_coupling_size_MHz": 18.8, "highest_NQR_line_MHz": 9.38}, "Pd1": {"Vzz_1e21_V_per_m2": -0.67, "asymmetry": 0.0, "isotope": "105Pd", "quadrupole_coupling_size_MHz": 10.7, "highest_NQR_line_MHz": 3.21}, "Pd2": {"Vzz_1e21_V_per_m2": -6.05, "asymmetry": 0.23, "isotope": "105Pd", "quadrupole_coupling_size_MHz": 96.6, "highest_NQR_line_MHz": 28.7}}}, "ground_state": {"method": "r²SCAN", "program": "our DFT code", "energy_above_hull_meV_per_atom": 26, "magnetic_order": "none"}, "notes_on_the_results": {"notes": ["By Löwdin's projections, Ni's d orbitals hold 8.86 electrons, and dxy + dx²−y² − (dxz + dyz)/2 − dz² is −0.09, with z along the axis of Vzz. These counts move charge from anions to cations, so they compare only between sites with like neighbours, and to about 0.03 electron. A positive imbalance makes Vzz more positive, but uneven p orbitals, which aren't counted, often outweigh it.", "The gradient at Pd1 and Pd2 is what is left of large parts that cancel. In our repeats of gradients over 0.3 × 10²¹ V/m² that passed our other checks, our DFT code's and VASP's sizes differed by over a quarter at 3 of 36 sites of Pd and 12 of 55 of Pt.", "At Ta, Pd1 and Pd2, a coarser mesh of k-points may change the gradient by up to a quarter, or by 0.04 × 10²¹ V/m² where it is small."]}, "run_times": {"this_property": ["Our DFT code, r²SCAN single point with electric field gradients (8 atoms, 3,456 k-points): 15 s on 16 vCPUs (AMD EPYC).", "Our DFT code, r²SCAN single point with electric field gradients (8 atoms, 1,728 k-points): 37 s on 4 vCPUs (AMD EPYC).", "Our DFT code, r²SCAN single point (8 atoms, 800 k-points): 26 s on 4 vCPUs (AMD EPYC).", "Together these used 8.2 vCPU-minutes."]}}